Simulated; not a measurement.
{"formula": "K2MnCrN4", "space_group": "C2", "property": "relaxed structure and formation energy", "method": {"name": "r²SCAN", "program": "dft", "known_error": "On magnetic metals in our tests, it missed measured formation enthalpies by 0.08 eV per atom and volumes by 2% on average. Its competing phases and elements may have used any of our builds. Put on one zero, their energies agreed within 0.13 meV per atom in nine of ten, but about one magnetic run in fifty ended in another state."}, "notes": ["The hull is built from a list of measured and predicted phases of these elements, in the same method. Most of those were relaxed by a learned potential and then loosely by DFT, which in a few left the potential's cell as it was.", "In our tests the cohesive energies of 22 transition metals missed by 0.4 eV per atom on average, and a compound carries its elements' errors in proportion.", "The states at the Fermi level are averaged over about 0.1 eV.", "A label such as K1 counts that element's sites, in the structure's order.", "Our list of phases has no other structure of this formula, so none was compared.", "r²SCAN can give a metal moments that are too large, or that the real one lacks, and can choose the wrong order."], "caution": "Some of these results are doubtful; see the notes after them.", "structure": {"cell": {"a": 7.93, "b": 7.99, "c": 7.707, "beta": 90.3}, "sites": [["K", "2a", 0, 0, 0], ["K", "2b", 0, 0.4431, 0.5], ["K", "4c", 0.2235, 0.7303, 0.2692], ["Mn", "2a", 0, 0.4474, 0], ["Mn", "2b", 0, 0.9999, 0.5], ["Cr", "4c", 0.2244, 0.7233, 0.7595], ["N", "4c", 0.0793, 0.575, 0.8308], ["N", "4c", 0.1165, 0.8777, 0.6402], ["N", "4c", 0.1332, 0.1243, 0.3786], ["N", "4c", 0.1703, 0.3145, 0.0683]], "relaxed_in": "r²SCAN", "before_relaxation": {"source": "a calculated one from the Open Quantum Materials Database", "space_group": "I-4", "cell": {"a": 5.569, "c": 7.986}, "sites": [["K", "2a", 0, 0, 0], ["K", "2c", 0, 0.5, 0.25], ["Mn", "2b", 0, 0, 0.5], ["Cr", "2d", 0, 0.5, 0.75], ["N", "8g", 0.0592, 0.2481, 0.6246]]}}, "values": {"formation_energy_eV_per_atom": -0.446, "energy_above_hull_meV_per_atom": 42, "cohesive_energy_eV_per_atom": 3.89, "band_gap_eV": 0.0, "states_at_fermi_level_per_eV_per_atom": 0.21, "unenhanced_sommerfeld_coefficient_mJ_per_K2_per_mol_of_atoms": 0.48, "density_g_per_cm3": 3.28, "volume_Å3_per_atom": 15.26, "magnetic_order": "ferrimagnetic", "kind_of_order_is_decided_in_this_method": true, "net_moment_μB_per_formula_unit": 1.1, "dimensions_of_bonding": 3, "is_polar": true, "nearest_neighbours_Å": {"Mn–N": 1.72, "Cr–N": 1.73, "K–N": 2.81}, "neighbours": {"K1": "8 N at 2.90 to 3.25 Å [4 more N at 3.63 to 3.69 Å]", "K2": "8 N (4 at 2.83 to 2.91 and 4 at 3.27 to 3.38 Å) and 2 K at 3.29 Å [4 more N at 3.74 to 3.75 Å]", "K3": "9 N at 2.81 to 3.46 Å, 4 K at 3.29 to 3.54 Å and 2 Mn at 3.31 and 3.36 Å [2 more N at 3.69 to 3.77 Å]", "Mn1": "4 N (2 at 1.77 and 2 at 1.79 Å) [MnN₄ tetrahedron, angles 107 to 113°]", "Mn2": "4 N (2 at 1.72 and 2 at 1.73 Å) [MnN₄ tetrahedron]", "Cr": "4 N (1 at 1.73, 2 at 1.74 and 1 at 1.76 Å) [CrN₄ tetrahedron]", "N1": "1 Cr at 1.74 Å, 1 Mn at 1.77 Å (Cr–N–Mn 149°) and 3 K (1 at 2.81, 1 at 2.83 and 1 at 3.26 Å)", "N2": "1 Mn at 1.72 Å, 1 Cr at 1.76 Å (Mn–N–Cr 170°) and 5 K at 3.03 to 3.27 Å", "N3": "1 Mn at 1.73 Å, 1 Cr at 1.74 Å (Mn–N–Cr 172°) and 6 K at 2.91 to 3.46 Å", "N4": "1 Cr at 1.73 Å, 1 Mn at 1.79 Å (Cr–N–Mn 147°) and 3 K (1 at 2.82, 1 at 2.90 and 1 at 3.05 Å)"}, "shortest_distances_of_other_pairs_Å": {"K–Cr": 3.37, "Mn–Cr": 3.37}, "lowest_mixture_of_other_formulas": [{"formula": "K15Cr7N19", "space_group": "P-1", "share_of_atoms": 0.466, "formation_energy_eV_per_atom": -0.467, "structure_is_from": "the Materials Project"}, {"formula": "MnN", "space_group": "Fm-3m", "share_of_atoms": 0.25, "formation_energy_eV_per_atom": -0.587, "structure_is_from": "the Materials Project"}, {"formula": "KCrN2", "space_group": "Pnma", "share_of_atoms": 0.182, "formation_energy_eV_per_atom": -0.561, "structure_is_by_analogy": true}, {"formula": "KN2", "space_group": "C2/m", "share_of_atoms": 0.102, "formation_energy_eV_per_atom": -0.21, "structure_is_from": "Alexandria"}], "energy_above_that_mixture_meV_per_atom": 42}, "notes_on_the_results": {"notes": ["DFT reaches this structure both by itself and after a learned potential has taken the relaxation's first steps. No distortion of lower symmetry was looked for, except any that an order of spins or orbitals brings, so the crystal may be unstable against one.", "The crystal's relaxation began in space group I-4 with 8 atoms in the primitive cell, and didn't keep that symmetry.", "Through its 4 N, each Mn shares corners with 4 Cr. Through its 4 N, Cr shares corners with 4 Mn. That count leaves out K.", "The formation energy is relative to bcc K, antiferromagnetic δ-Mn (lower in r²SCAN than its usual form), antiferromagnetic bcc Cr and N₂ molecules.", "Its electrons could fill whole bands, but these overlap the next by at least 0.89 eV.", "Without a U, r²SCAN may turn an insulating nitride with moments into a metal: in our tests HSE06 opened a gap of over 0.3 eV in 12 of 40 such metals."]}, "run_times": {"relaxation_and_ground_state": ["The learned potential PET-OMat, first guess at the structure, which DFT may not use (8 atoms): 8 s on 4 vCPUs (AMD EPYC).", "r²SCAN single point, 18 runs (8 atoms): from 8 s (4×4×4 k-mesh, spin-polarised) to 48 s (8×8×8 k-mesh, spin-polarised, light settings) on 4 vCPUs (Intel Xeon), summing to 8.7 min.", "r²SCAN single point, 16 runs (spin-polarised): from 10 s (8 atoms, 8×8×8 k-mesh, light settings) to 72 s (16 atoms, 216 k-points, light settings) on 16 vCPUs (Intel Xeon), summing to 10 min.", "r²SCAN relaxation, 14 runs (spin-polarised): from 10 s (8 atoms, 300 k-points, 6 steps) to 4.8 min (16 atoms, 150 k-points, 23 steps) on 16 vCPUs (Intel Xeon), summing to 21 min.", "r²SCAN single point with band energies (16 atoms, 500 k-points, bands at 242 k-points, spin-polarised): 2.0 min on 16 vCPUs (Intel Xeon).", "Together these used 9.5 vCPU-hours."]}}